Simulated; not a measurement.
{"formula": "Cr3C2", "space_group": "R-3c", "property": "altermagnetism and spin splitting", "method": {"name": "r²SCAN", "program": "dft", "known_error": "Its classing of a given order agreed with a second analysis for all 137 antiferromagnets in our tests, so it is as sure as the calculated order and structure."}, "notes": ["The remaining notes are on the crystal's structure and ground state.", "r²SCAN puts the magnetic metals Cr, Fe and Co too low in energy beside many of their compounds, so one that has been made can seem unstable, most of all where that element is among its competing phases.", "r²SCAN can give a metal moments that are too large, or that the real one lacks, and can choose the wrong order."], "caution": "The crystal's structure or ground state is in some doubt; see the notes after the results.", "structure": {"cell": {"a": 4.958, "c": 13.79}, "sites": [["Cr", "18e", 0.3155, 0, 0.25], ["C", "12c", 0, 0, 0.156]], "relaxed_in": "r²SCAN", "starting_structure": "a calculated one from the Alexandria database"}, "values": {"is_altermagnet": false, "largest_spin_moment_within_a_sphere_μB": 1.76, "best_other_order_less_best_altermagnet_meV_per_magnetic_atom": -71}, "ground_state": {"method": "r²SCAN", "program": "dft", "energy_above_hull_meV_per_atom": 51, "magnetic_order": "antiferromagnetic"}, "notes_on_the_results": {"notes": ["In the calculated order, spins are parallel out to 2.71 Å, and opposed in half of the Cr–Cr pairs at 2.78 Å and in none at 2.86 Å. That leaves out the Cr atoms with smaller moments. The real crystal's pattern can be another.", "It isn't an altermagnet, since a translation takes one spin's atoms to the other's, which makes the two spins' bands the same at every k-point. Of the orders that were searched, the best altermagnet lies 71 meV per magnetic atom higher. That compares the best order of each sort on the structure and k-points of the search's rougher runs, and so leaves out what each gains by relaxing.", "The remaining notes are on the crystal's structure and ground state.", "The crystal lies 51 meV per atom above another structure of this formula, a measured one (COD 9009906) in space group Pnma.", "In its magnetic order, a distortion strains the crystal by up to 1.7% and shifts atoms by up to 0.02 Å, which is averaged out in the structure that is given."]}}